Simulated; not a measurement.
{"material": "amorphous SiO₂/largely crystalline HfO₂ with an oxide layer of Ac, at 10.9×10¹⁴ cations/cm²", "family": "thinner and thicker dipole layers between amorphous silica and largely crystalline hafnia", "design": {"dopant": "Ac", "codopant": null, "share": 50, "cations": 12}, "added_cations_1e14_per_cm2": {"Ac": 10.88}, "method": "Learned potentials made this structure. NEP89 quenched the two films, and PET-MAD relaxed them, and then, with every mass set to 25 u, melted the middle of the stack at 5000 K, held it at 3200 K for 4.5 ps, cooled it to 1400 K in 9 ps and then to 100 K, and relaxed it. r²SCAN at 500 eV (PAW, Γ point, dipole correction) then relaxed it for up to 12 steps, towards 0.12 eV/Å. Atoms tagged 0 stayed where the potentials put them, and those tagged 2 moved as one body. The undoped stacks' and crystalline oxides' values were calculated beforehand in the DFT code, with the same PAW files. A threshold shift is the vacuum step of a blank, which is the same stack with a layer of HfO₂, less this stack's. The blank's layer has as many cations as this one. What HSE06 adds to the blank is taken from a blank with eight. No cell was tested for whether bonds still join the silica to the hafnia.", "check_against_measurements": "At this dose the method failed its check. With La, Al and Y, mean shifts from the blank were 0.37 V off, where predicting no shift gives 0.29, though the three came out in the measured order. From the stack with no layer, which wasn't the check's zero, they were 0.20 V off. The measured values were interpolated or scaled from other doses, and the other elements and quantities are unchecked at this one. No measured shift was compared for Ac.", "limits": "There is no silicon channel, gate metal or fixed charge, and the layer was put at the interface by hand. The potentials have no explicit long-range electrostatics. PET-MAD's energies favour large dipoles more than r²SCAN's do, so it probably exaggerates differences between layers. The slab's free faces can set its gap. The melt's height is fixed by an assumed volume for each oxide, which the added thickness mostly repeats.", "note": "This is one small glass. Its step scatters from glass to glass by 0.6 to 1.2 V, depending on the layer, so only the mean of many is a prediction. A state's shares are as the DFT code divides it among the atoms, and another division would give other shares.", "zero_of_the_shifts": "The blank only adds HfO₂ to HfO₂, which should shift nothing, yet its vacuum step lies 0.41 ± 0.05 V from that of the stack with no layer, for an unknown cause. So the zero of these shifts is unsure by about that much, and those from the blank were mostly more negative than the measured ones.", "threshold_shift_of_all_cells_V": {"mean": -0.761, "standard_error": 0.081, "cells": 127, "mean_from_the_stack_with_no_layer": -0.349}, "r2SCAN": {"vacuum_step_hafnia_less_silica_eV": 0.863, "slab_gap_eV": 3.369, "highest_filled_state_shares": {"Si": 0.0, "O": 0.95, "Hf": 0.04, "Ac": 0.0}, "lowest_empty_state_shares": {"Si": 0.19, "O": 0.71, "Hf": 0.01, "Ac": 0.1}, "threshold_shift_V": -2.468, "largest_force_left_eV_per_angstrom": 0.138, "dopants": {"Ac": {"effective_coordination_number": 5.95, "oxygen_bond_angstrom": 2.556, "share_of_its_oxygens_on_Si": 0.52, "share_of_its_oxygens_on_Hf": 0.58}}, "Si_O_Si_bridges": 38, "oxygens_on_one_Si": 20, "O_O_bonds": 0}, "structure_from_the_learned_potentials": {"cell_angstrom": [10.5, 10.5, 31.0], "elements": "Si Si Si O Si O Si O O O O Si Si Si Si O O Si O Si Si O O Si O Si O O Si O O Si O Si O Si Si O Si Si Si O O O O O O O O Si O O O O Si O O O O O O O O O O O O O O O O O O Hf Hf O O O O O O O O O Hf O O O O O O O O Hf O O O Hf O Hf O O Hf O Hf Hf Hf O O O Hf O O Hf Hf O O Hf O O Hf Hf O O O Hf Hf O O Hf Hf O Hf O O O O Hf Hf O O Hf O O O Ac Ac O Ac Ac O O Ac Ac O Ac O O O Ac O O Ac O O O O O O Ac O Ac O Ac", "tags": "101111000111011101011101101001101000010001110000010101001001000001010111211112112111222122212111221211221122222222112222112121111211212112121221111111111111111111111111111111", "positions_angstrom": [[4.429, 7.078, 10.484], [4.583, 10.281, 6.031], [5.931, 4.944, 11.993], [9.81, 8.697, 12.778], [2.648, 4.473, 15.193], [8.421, 3.892, 10.003], [7.96, 3.932, 8.416], [3.571, 0.845, 5.273], [2.392, 4.998, 7.535], [9.18, 3.534, 15.479], [5.795, 6.967, 9.545], [8.731, 5.142, 11.051], [2.43, 1.911, 5.79], [2.283, 0.923, 11.299], [5.036, 2.745, 10.443], [2.999, 0.774, 9.808], [4.439, 0.126, 7.634], [6.886, 9.246, 14.339], [9.932, 1.533, 7.289], [1.426, 1.766, 14.862], [0.531, 8.722, 11.68], [5.746, 4.208, 13.389], [4.771, 2.489, 8.811], [9.729, 8.5, 14.432], [5.95, 4.081, 10.608], [3.667, 1.329, 8.435], [3.149, 6.413, 9.68], [2.744, 3.464, 5.362], [8.448, 7.494, 6.588], [2.826, 5.616, 14.081], [1.072, 10.272, 11.55], [3.612, 7.319, 6.318], [4.732, 6.071, 11.752], [7.721, 10.218, 5.849], [0.664, 5.128, 5.669], [2.115, 6.365, 8.366], [6.062, 6.389, 8.056], [2.728, 0.838, 15.035], [2.249, 4.91, 5.91], [8.604, 1.15, 8.143], [9.87, 1.815, 5.685], [3.353, 0.543, 12.453], [1.669, 7.704, 12.153], [10.36, 8.51, 10.21], [9.361, 3.34, 5.348], [0.924, 1.578, 5.22], [7.606, 2.42, 7.958], [9.434, 7.773, 7.865], [8.337, 8.736, 5.547], [9.938, 7.276, 9.294], [4.711, 6.505, 7.196], [1.335, 2.258, 11.38], [7.852, 10.403, 7.462], [1.866, 3.268, 14.292], [9.651, 4.77, 6.091], [9.295, 4.494, 7.664], [0.692, 6.277, 9.091], [6.132, 10.405, 5.504], [3.072, 6.178, 5.262], [10.001, 4.588, 11.852], [4.128, 8.732, 5.732], [7.008, 7.414, 7.281], [8.808, 6.131, 5.757], [6.715, 4.896, 8.046], [2.352, 7.602, 7.327], [8.812, 6.458, 10.102], [8.712, 0.802, 5.106], [4.383, 8.595, 10.908], [2.51, 1.845, 7.417], [8.725, 0.793, 9.711], [7.485, 5.506, 12.05], [3.781, 3.103, 11.389], [8.593, 1.748, 25.821], [0.354, 9.036, 20.515], [8.076, 10.09, 21.886], [9.77, 7.231, 20.296], [6.546, 4.023, 17.275], [8.563, 3.499, 23.866], [8.479, 3.342, 19.689], [5.451, 3.899, 19.573], [0.909, 8.734, 25.894], [9.691, 8.844, 22.27], [1.676, 3.993, 21.25], [0.7, 1.767, 19.323], [4.718, 5.236, 24.351], [8.597, 8.741, 25.83], [8.56, 10.488, 23.874], [1.785, 7.752, 21.034], [5.838, 3.49, 24.054], [3.348, 1.741, 25.833], [8.566, 6.999, 23.865], [7.191, 1.472, 21.508], [0.593, 6.993, 24.065], [3.724, 3.958, 20.771], [0.658, 8.911, 15.055], [9.93, 5.365, 22.149], [3.349, 8.732, 25.821], [7.307, 6.99, 25.447], [3.124, 5.75, 19.94], [9.973, 5.245, 24.352], [3.351, 1.881, 21.422], [0.661, 5.601, 18.954], [7.302, 3.494, 25.447], [3.314, 6.97, 23.873], [1.003, 5.9, 20.85], [3.383, 10.351, 21.578], [9.973, 8.74, 24.364], [3.308, 10.493, 23.876], [3.309, 3.481, 23.867], [3.347, 5.228, 25.827], [9.974, 1.742, 24.359], [0.906, 1.743, 25.889], [0.904, 5.242, 25.885], [7.305, 10.492, 25.455], [5.362, 8.492, 16.721], [4.605, 5.116, 22.109], [0.586, 3.492, 24.068], [2.058, 10.488, 25.464], [6.158, 8.738, 25.878], [0.587, 10.49, 24.081], [7.246, 4.848, 19.073], [8.215, 3.175, 21.768], [6.152, 5.241, 25.876], [1.407, 0.026, 21.42], [8.594, 5.249, 25.818], [9.0, 1.598, 15.237], [4.638, 3.334, 17.63], [4.85, 6.857, 17.631], [8.877, 9.992, 20.034], [2.057, 6.984, 25.458], [8.376, 6.78, 21.689], [0.749, 8.906, 18.528], [4.717, 1.742, 24.356], [3.715, 9.834, 19.716], [6.155, 1.747, 25.88], [9.868, 1.96, 22.132], [7.39, 4.987, 21.465], [4.725, 8.736, 24.354], [1.132, 2.064, 21.147], [5.832, 10.491, 24.07], [7.097, 8.426, 21.778], [2.057, 3.488, 25.455], [5.839, 6.986, 24.056], [8.539, 5.604, 17.62], [6.726, 9.233, 17.917], [2.378, 6.905, 17.836], [10.43, 3.647, 17.788], [8.47, 9.604, 14.817], [2.054, 4.749, 11.967], [6.433, 9.769, 10.517], [9.189, 7.111, 15.034], [8.513, 1.222, 17.082], [7.062, 0.983, 18.781], [8.836, 7.941, 18.071], [1.796, 4.955, 16.471], [2.816, 9.048, 14.015], [7.711, 1.742, 13.731], [5.843, 1.478, 11.101], [4.546, 8.936, 22.272], [7.591, 5.26, 15.304], [4.004, 3.706, 15.714], [5.73, 10.178, 15.022], [5.116, 1.833, 13.733], [0.736, 1.807, 16.328], [0.151, 1.301, 13.932], [4.938, 1.43, 17.572], [3.428, 8.954, 16.503], [3.038, 3.138, 18.764], [7.226, 6.76, 19.713], [4.915, 7.173, 20.846], [6.449, 7.807, 15.093], [2.495, 0.495, 17.881], [6.777, 9.32, 12.736], [9.507, 1.904, 11.748]]}, "structure_after_r2SCAN": {"cell_angstrom": [10.5, 10.5, 31.0], "elements": "Si Si Si O Si O Si O O O O Si Si Si Si O O Si O Si Si O O Si O Si O O Si O O Si O Si O Si Si O Si Si Si O O O O O O O O Si O O O O Si O O O O O O O O O O O O O O O O O O Hf Hf O O O O O O O O O Hf O O O O O O O O Hf O O O Hf O Hf O O Hf O Hf Hf Hf O O O Hf O O Hf Hf O O Hf O O Hf Hf O O O Hf Hf O O Hf Hf O Hf O O O O Hf Hf O O Hf O O O Ac Ac O Ac Ac O O Ac Ac O Ac O O O Ac O O Ac O O O O O O Ac O Ac O Ac", "tags": "101111000111011101011101101001101000010001110000010101001001000001010111211112112111222122212111221211221122222222112222112121111211212112121221111111111111111111111111111111", "positions_angstrom": [[4.413, 7.117, 10.453], [4.583, 10.281, 6.031], [5.893, 4.998, 11.931], [9.682, 8.948, 12.418], [2.518, 4.83, 15.01], [8.41, 4.002, 9.983], [7.96, 3.932, 8.416], [3.571, 0.845, 5.273], [2.392, 4.998, 7.535], [8.902, 3.515, 15.602], [5.781, 6.998, 9.52], [8.706, 5.254, 11.052], [2.43, 1.911, 5.79], [2.32, 1.036, 11.272], [5.021, 2.783, 10.446], [2.985, 0.776, 9.773], [4.439, 0.126, 7.634], [6.831, 9.182, 14.303], [9.932, 1.533, 7.289], [1.373, 2.044, 14.689], [0.522, 8.828, 11.484], [5.76, 4.269, 13.33], [4.771, 2.489, 8.811], [9.653, 8.545, 14.048], [5.92, 4.141, 10.546], [3.667, 1.329, 8.435], [3.155, 6.41, 9.644], [2.744, 3.464, 5.362], [8.448, 7.494, 6.588], [2.733, 5.962, 13.9], [1.238, 10.28, 11.546], [3.612, 7.319, 6.318], [4.699, 6.123, 11.715], [7.721, 10.218, 5.849], [0.664, 5.128, 5.669], [2.115, 6.365, 8.366], [6.062, 6.389, 8.056], [2.692, 1.153, 14.883], [2.249, 4.91, 5.91], [8.604, 1.15, 8.143], [9.87, 1.815, 5.685], [3.422, 0.67, 12.398], [1.492, 7.653, 11.951], [10.509, 8.682, 9.945], [9.361, 3.34, 5.348], [0.924, 1.578, 5.22], [7.606, 2.42, 7.958], [9.434, 7.773, 7.865], [8.337, 8.736, 5.547], [9.996, 7.336, 9.277], [4.711, 6.505, 7.196], [1.312, 2.31, 11.29], [7.852, 10.403, 7.462], [1.743, 3.579, 14.147], [9.651, 4.77, 6.091], [9.295, 4.494, 7.664], [0.69, 6.256, 9.078], [6.132, 10.405, 5.504], [3.072, 6.178, 5.262], [9.933, 4.652, 11.865], [4.128, 8.732, 5.732], [7.008, 7.414, 7.281], [8.808, 6.131, 5.757], [6.715, 4.896, 8.046], [2.352, 7.602, 7.327], [8.882, 6.6, 10.161], [8.712, 0.802, 5.106], [4.297, 8.636, 10.836], [2.51, 1.845, 7.417], [8.726, 0.783, 9.691], [7.416, 5.626, 11.962], [3.749, 3.18, 11.337], [8.363, 2.147, 25.506], [0.166, 9.444, 20.22], [7.879, 10.486, 21.565], [9.586, 7.666, 20.024], [6.408, 4.27, 17.077], [8.332, 3.898, 23.551], [8.322, 3.714, 19.376], [5.214, 4.391, 19.311], [0.678, 9.133, 25.579], [9.505, 9.276, 21.978], [1.449, 4.341, 20.976], [0.49, 2.082, 19.107], [4.487, 5.635, 24.035], [8.366, 9.14, 25.515], [8.33, 10.886, 23.559], [1.605, 8.148, 20.684], [5.607, 3.889, 23.739], [3.117, 2.14, 25.517], [8.335, 7.397, 23.55], [6.997, 1.877, 21.162], [0.362, 7.392, 23.75], [3.522, 4.343, 20.542], [0.562, 8.97, 14.699], [9.706, 5.745, 21.853], [3.118, 9.13, 25.506], [7.076, 7.388, 25.132], [2.859, 6.088, 19.727], [9.743, 5.644, 24.037], [3.23, 2.26, 21.17], [0.419, 6.007, 18.727], [7.071, 3.893, 25.132], [3.083, 7.369, 23.557], [0.824, 6.289, 20.593], [3.235, 10.731, 21.273], [9.743, 9.138, 24.048], [3.077, 10.892, 23.561], [3.078, 3.88, 23.552], [3.116, 5.626, 25.512], [9.743, 2.141, 24.044], [0.676, 2.141, 25.574], [0.673, 5.641, 25.569], [7.074, 10.89, 25.14], [5.182, 8.774, 16.671], [4.407, 5.504, 21.848], [0.355, 3.891, 23.753], [1.827, 10.887, 25.149], [5.927, 9.136, 25.563], [0.356, 10.888, 23.766], [7.091, 5.251, 18.781], [8.04, 3.573, 21.438], [5.922, 5.64, 25.561], [1.265, 0.386, 21.157], [8.363, 5.648, 25.502], [9.022, 1.62, 15.174], [4.449, 3.739, 17.421], [4.613, 7.208, 17.674], [8.693, 10.385, 19.742], [1.826, 7.383, 25.142], [8.173, 7.185, 21.352], [0.566, 9.352, 18.238], [4.486, 2.14, 24.041], [3.576, 10.174, 19.434], [5.924, 2.146, 25.564], [9.673, 2.335, 21.839], [7.203, 5.366, 21.13], [4.494, 9.134, 24.039], [0.961, 2.41, 20.902], [5.602, 10.89, 23.755], [6.911, 8.826, 21.504], [1.827, 3.887, 25.14], [5.608, 7.385, 23.741], [8.36, 6.007, 17.357], [6.371, 9.631, 17.925], [2.112, 7.343, 17.628], [10.381, 4.003, 17.62], [8.423, 9.565, 14.634], [1.969, 4.922, 11.859], [6.417, 9.8, 10.608], [9.16, 7.065, 14.359], [8.436, 0.798, 16.83], [6.937, 1.46, 18.455], [8.593, 8.48, 17.782], [1.641, 5.305, 16.262], [2.756, 9.131, 13.781], [7.774, 1.74, 13.618], [5.862, 1.546, 11.085], [4.36, 9.315, 21.982], [7.535, 5.416, 15.083], [3.884, 4.098, 15.505], [5.679, 10.195, 14.87], [5.022, 1.963, 13.871], [0.63, 2.065, 16.137], [0.147, 1.468, 13.781], [4.798, 1.853, 17.163], [3.277, 9.202, 16.253], [2.836, 3.399, 18.506], [7.072, 7.175, 19.434], [4.739, 7.57, 20.465], [6.482, 7.884, 15.302], [2.366, 0.846, 17.64], [6.642, 8.986, 12.727], [9.435, 2.015, 11.716]]}, "run_times": ["melt and quench of 2 cells with the learned potential PET-MAD, 64 runs (174 atoms): 2,699 to 5,147 s each on 4 vCPUs (AMD EPYC, Intel Xeon).", "r²SCAN relaxation, 128 runs (174 atoms): 419 to 4,135 s each on 16 vCPUs (AMD EPYC, Intel Xeon).", "a step, with no result as it stopped with an error, 8 runs: 7 to 9 s each on 16 vCPUs (AMD EPYC, Intel Xeon)."]}